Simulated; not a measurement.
{"formula": "ScTi2Se4", "space_group": "C2/m", "property": "magnetic ordering temperature, exchange couplings and magnons", "method": {"name": "r²SCAN linear response, with a classical Monte Carlo", "program": "The DFT code and UppASD 6.0.2"}, "notes": ["The spins are turned slightly, with all the electrons free to relax, and the energy is mapped on E = −Σ J e·e over pairs of unit vectors, so a positive J favours parallel spins.", "The model leaves out anisotropy, which can hold a collinear order against a small gain.", "The Curie–Weiss temperature is much rougher than an ordering temperature, and can have the wrong sign where couplings compete.", "A coupling's neighbours are the number of such pairs that an atom of its first site has, on average.", "The remaining notes are on the crystal's structure and ground state.", "Without a U, r²SCAN can turn an insulating sulfide or selenide with moments into a metal, as r²SCAN did GaV₄S₈ in our tests, though most such metals had no gap in HSE06 either.", "r²SCAN can give a metal moments that are too large, or that the real one lacks, and can choose the wrong order."], "caution": "Some of these results are doubtful; see the notes after them.", "structure": {"cell": {"a": 13.939, "b": 3.698, "c": 6.466, "beta": 115.81}, "sites": [["Sc", "2a", 0, 0, 0], ["Ti", "4i", 0.2561, 0, 0.2948], ["Se", "4i", 0.1184, 0, 0.4578], ["Se", "4i", 0.3617, 0, 0.0204]], "relaxed_in": "r²SCAN", "starting_structure": "a calculated one from the Alexandria database"}, "values": {"neel_temperature_K": null, "mean_field_temperature_K": null, "curie_weiss_temperature_K": 195, "model_keeps_the_order": false, "magnon_bandwidth_meV": null, "mean_spins_with_what_they_induce_μB": {"Ti": 1.29}, "chief_couplings": [{"pair": "Ti–Ti", "distance_Å": 3.3, "neighbours": 2, "spins": "parallel", "J_meV": 43.7}, {"pair": "Ti–Ti", "distance_Å": 3.7, "neighbours": 2, "spins": "parallel", "J_meV": 2.2}, {"pair": "Ti–Ti", "distance_Å": 4.17, "neighbours": 2, "spins": "opposed", "J_meV": -0.8}, {"pair": "Ti–Ti", "distance_Å": 6.18, "neighbours": 2, "spins": "parallel", "J_meV": -17.4}, {"pair": "Ti–Ti", "distance_Å": 6.47, "neighbours": 1, "spins": "opposed", "J_meV": -4.3}, {"pair": "Ti–Ti", "distance_Å": 6.47, "neighbours": 2, "spins": "opposed", "J_meV": 0.2}, {"pair": "Ti–Ti", "distance_Å": 7.39, "neighbours": 2, "spins": "parallel", "J_meV": -8.6}, {"pair": "Ti–Ti", "distance_Å": 7.39, "neighbours": 4, "spins": "opposed", "J_meV": -1.4}, {"pair": "Ti–Ti", "distance_Å": 9.64, "neighbours": 2, "spins": "parallel", "J_meV": 10.8}, {"pair": "Ti–Ti", "distance_Å": 9.64, "neighbours": 1, "spins": "parallel", "J_meV": -0.7}, {"pair": "Ti–Ti", "distance_Å": 13.23, "neighbours": 2, "spins": "parallel", "J_meV": 5.6}]}, "ground_state": {"method": "r²SCAN", "program": "dft", "energy_above_hull_meV_per_atom": 18, "magnetic_order": "antiferromagnetic"}, "notes_on_the_results": {"notes": ["In this calculation it is a metal.", "All of one atom's couplings add up to: Ti +71.2 meV. In such a sum each counts as positive where it favours this order. The model fades them out between 12 and 24 Å, and each sum is of the faded ones, though the chief couplings are given whole. In the model, parallel spins lie 10 meV per spin above this order, with the structure held.", "Cooled in UppASD, the model ends in a spiral or canted state, 21 meV per spin below this order. That gain is 36.8% of the cooled state's energy. In that state the Ti–Ti pairs at 3.30 Å that are parallel in this order have a mean cosine of +0.60, and the Ti–Ti pairs at 6.18 Å that are parallel in this order have a mean cosine of −0.94.", "In a classical Monte Carlo (UppASD) the cooled state orders at 177 K, against 431 K in mean field. Since that state isn't the collinear order that was calculated, neither of its temperatures is given as a value. Couplings from small turns may not hold so far from the calculated order, so they suggest only that turning some spins would lower it. In one direction its order has next to no stiffness, since its layers or chains are hardly coupled or since couplings cancel, and a lone layer or chain of such spins never quite orders. So the Monte Carlo's figure is only an estimate: the temperature at which the order spreads across the finite sample that was simulated, or across one of its layers. Whether and where the real crystal orders would depend on its anisotropy and on quantum fluctuations, which are left out.", "The response is on a k-mesh of 400 points, with a smearing of 0.1 eV.", "A metal's distant couplings converge slowly. In our test on 142 metals of up to 16 atoms, by the force theorem, a k-mesh 1.5 times as fine, with the couplings faded out by 36 Å, changed the mean-field temperature by a median 1%. It changed those stiffnesses and magnon speeds that we would give as values by a median 3%, and one in ten by over 14%, and it reversed the order's stability against small turns in 9 of the metals."]}, "run_times": {"this_property": ["r²SCAN single point (14 atoms, 54 k-points, spin-polarised, light settings): 20 s on 4 vCPUs (AMD EPYC).", "r²SCAN single point with exchange couplings (14 atoms, 400 k-points, spin-polarised): 13 min on 16 vCPUs (Intel Xeon).", "UppASD, classical Heisenberg Monte Carlo temperature scan with the model's ground state (4 spins and 1,572 couplings per cell, supercells of some thousands of spins): 14 min on 2 vCPUs (Intel Xeon).", "Together these used 3.9 vCPU-hours."]}}